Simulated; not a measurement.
{"formula": "AlSnSbO6", "space_group": "P-31c", "property": "point defect", "of": {"defect": "Al vacancy"}, "method": {"name": "r²SCAN supercell at one k-point, searched from several starting structures in PBEsol, corrected for its size, and set against HSE06's band edges", "program": "VASP 6.6.1, with our DFT code for the band edges and the permittivity, and pydefect 0.10.1 for the correction", "known_error": "This sort of defect wasn't checked systematically, but donors' levels deeper than 0.1 eV were 0.4 eV from measured ones on average, and anion vacancies' 0.6 eV, and localised holes were up to 0.8 eV too deep; formation energies were 0.5 eV off for Schottky and Frenkel pairs, nearly all in halides, and a like calculation of neutral oxygen vacancies was 0.8 eV off."}, "notes": ["Charges from +3 to −3 were calculated, in a supercell of 72 atoms whose images lie 10.0 Å apart. There, at one mean-value k-point, away from Γ, VASP relaxed 33 defect structures with PBEsol, and then, with r²SCAN, the best at each charge that the defect held. A relaxation stops, often at its first step in the second functional, once it is predicted to gain under 4 meV more in the first or 8 meV in the second, and that gain is counted. One that runs out of steps may have up to 50 meV left. The size correction (after Kumagai and Oba) uses a static permittivity of 10.7 to 12.3 by axis.", "At a charge of −1 or above, the vacancy's holes can bond the anions around it in many ways. So further starting structures brought those anions together, or moved one towards the empty site. The most promising new structures, if any, were also relaxed in r²SCAN, and count where it finds them clearly lower. A still lower one isn't ruled out.", "O₂ is taken as no richer than at 1000 K and 1 bar, and all else is at 0 K.", "The remaining notes are on the crystal's structure and ground state.", "The gap in r²SCAN is typically 20 to 30% too narrow, by our tests."], "caution": "Some of these results are doubtful; see the notes after them.", "structure": {"cell": {"a": 4.997, "c": 8.867}, "sites": [["Al", "2c", "1/3", "2/3", 0.25], ["Sn", "2b", 0, 0, 0], ["Sb", "2d", "2/3", "1/3", 0.25], ["O", "12i", 0.0113, 0.3521, 0.1323]], "relaxed_in": "r²SCAN", "starting_structure": "a calculated one from the Alexandria database"}, "values": {"host_band_gap_eV": 3.56, "stable_charges": [2, 1, 0, -1, -2, -3], "further_charges_may_be_stable": true, "transition_levels": [{"charges": "+2/+1", "above_valence_band_eV": 0.6, "below_conduction_band_eV": 2.97}, {"charges": "+1/0", "above_valence_band_eV": 1.33, "below_conduction_band_eV": 2.23}, {"charges": "0/-1", "above_valence_band_eV": 1.64, "below_conduction_band_eV": 1.92}, {"charges": "-1/-2", "above_valence_band_eV": null, "below_conduction_band_eV": null}, {"charges": "-2/-3", "above_valence_band_eV": 2.52, "below_conduction_band_eV": 1.04, "kind": "hole localised at the defect"}], "formation_energy_with_fermi_level_at_valence_band_top_eV": {"+2": 4.18, "+1": 4.78, "0": 6.11, "-1": 7.75, "-2": 9.49, "-3": 12.02}, "formation_energy_with_fermi_level_in_mid_gap_eV": 5.93, "growth_for_these_energies": {"favours_the_defect": "most", "chemical_potentials_from_elements_at_0_K_eV": {"Al": -7.19}, "in_equilibrium_with": ["the phases into which the crystal would decompose, in its place", "O₂ gas at 1000 K and 1 bar", "solid AlSbO₄ from OQMD", "solid SbO₂ from the Materials Project"]}, "opposite_growth": {"chemical_potentials_from_elements_at_0_K_eV": {"Al": -5.26}, "in_equilibrium_with": ["the phases into which the crystal would decompose, in its place", "solid AlSbO₄ from OQMD", "solid AlSbO₃ from Alexandria", "solid Al₄Sb₂O₉ (structure by analogy)"], "adds_to_formation_energy_eV": 1.92}, "unpaired_electrons": {"+2": 1, "+1": 2, "0": 1, "-1": 0, "-2": 1, "-3": 0}, "capture_of_a_carrier": {"charge_before": 0, "captures": "electron", "zero_phonon_line_eV": 1.92, "relaxation_energy_eV": 0.6, "mean_phonon_energy_meV": 62, "huang_rhys_factor": 9.7, "classical_barrier_to_nonradiative_capture_eV": 0.72, "emission_peak_if_radiative_eV": 1.32, "emission_width_at_300_K_eV": 0.5}}, "ground_state": {"method": "r²SCAN", "program": "our DFT code", "energy_above_hull_meV_per_atom": 42, "magnetic_order": "none"}, "notes_on_the_results": {"notes": ["Aligned by the mean electrostatic potential, HSE06's valence-band top lies 0.89 eV below r²SCAN's, and its conduction-band bottom 0.17 eV above r²SCAN's, whose gap is 2.49 eV with the supercell's settings. These values leave out spin–orbit coupling, which hardly changes the ground state's gap. Unless it is said below, a deep level stays put while those edges move, so its depth changes by that edge's shift.", "The level (−1/−2) isn't settled, since if the localised hole comes out too deep, it comes out too near the valence band. The crossing (−1/−3) doesn't depend on that, and lies 2.13 eV above the valence-band top. At the level (−2/−3) the hole is localised on a pair of O that were 2.85 Å apart. Its energy is taken from the orbital that it empties, in the distorted cell with that orbital filled, since r²SCAN would spread it out, and moves with the valence-band top from r²SCAN to HSE06.", "At a charge of −3, its 6 nearest O (at first 1.90 Å away) move about 0.15 Å outwards. At a charge of −1, its 6 nearest O (at first 1.90 Å away) move by up to 0.2 Å outwards and 0.2 Å inwards, and two O have formed a bond of 1.48 Å. At a charge of 0, with one unpaired electron and 78% of the atoms' spin on four O, its 6 nearest O (at first 1.90 Å away) move by up to 0.1 Å outwards and 0.2 Å inwards, and two O have formed a bond of 1.49 Å. At a charge of +1, with two unpaired electrons and 84% of the atoms' spin on four O, its 6 nearest O (at first 1.90 Å away) move by up to 0.1 Å outwards and 0.2 Å inwards, and two O have formed a bond of 1.49 Å. At a charge of +2, with one unpaired electron and 84% of the atoms' spin on four O, one O atom nearby moves 1.7 Å, and then has 2 O at 1.41 Å. At a charge of −2 the defect has the localised hole. It is shared by two O, which close from 2.85 to 2.48 Å and hold 48% and 40% of its orbital.", "These energies put the crystal 42 meV per atom above its competing phases of other formulas, so it is taken as level with them, which narrows the chemical potentials' range or fixes them.", "At a charge of 0 the defect can capture an electron from the conduction-band bottom, which frees 1.92 eV. The atoms then move, by 1.1 amu^½ Å in mass-weighted distance, and give 0.60 eV to phonons, so the emission peaks at 1.32 eV. Of that relaxation, 0.33 eV is the correction for the cell's size, mostly for the ions' polarisation beyond it. The motion and its forces are only those within the cell. By the forces that set off that motion, the phonons' mean energy is 62 meV, and so the Huang–Rhys factor is 9.7. That makes the band 0.46 eV wide at half its height in the cold, and 0.50 eV at 300 K. The two states' parabolas cross 0.72 eV up, which is the classical barrier to capture without light. Any error in HSE06's gap passes into these energies. Stiff modes rule the phonons' mean energy, so the Huang–Rhys factor is a lower bound. In our tests in GaN, this method's emission peaks were 0.15 to 0.9 eV too low.", "These further numbers aren't settled. A state at a charge of +3 isn't counted, since this method can't put a further, loosely held hole on the same footing as the trapped first one. If it is counted, then by r²SCAN's own states, at +3, +2, +1, 0, −1, −2 and −3, without the trapped one, (+3/+2) lies 0.15 eV above the valence-band top.", "By this method a hole also traps itself in the perfect crystal, by 0.66 eV, so no more than the rest of its depth binds it to the defect.", "These numbers aren't settled, and are only for information. Counted from the valence-band top, the runs put the level (−1/−2) at 1.74 eV.", "The size correction reaches 2.6 eV, so the energy at a charge of −3 is less sure. The level (+2/+1) lies inside r²SCAN's own valence band, and would leave the gap if it moved with that edge to HSE06's. By this method, the last hole at a charge of +2 is bound hardly more deeply, if at all, than one that traps itself in the perfect crystal, which gains 0.66 eV with its self-interaction avoided. So it may belong or pass to the host, and that charge may not be stable. The charge −1 is stable by only 0.05 eV, which is within this method's error, so it may not be stable at all. Each charge's spin was chosen at a k-point that splits degenerate levels, and in PBEsol unless another came close there, so a higher one may be the true one. Only the nearest neighbours are listed, so longer bonds may be left out. HSE06 often makes so wide a gap too narrow, by a few tenths of an eV or, in the widest, by over 2 eV, so levels may lie further from one edge or both than is given, and one just inside the true gap may be missed. The edges' error also passes into the formation energies of charged states, and of those with a shallow or localised carrier."]}, "run_times": {"this_property": ["Our DFT code, r²SCAN single point (18 atoms, 75 k-points): 11 s on 4 vCPUs (Intel Xeon).", "Our DFT code, HSE06 single point with band energies (18 atoms, 75 k-points, bands at 1 k-point): 76 s on 16 vCPUs (Intel Xeon).", "Our DFT code, r²SCAN single point with band energies (18 atoms, 144 k-points, bands at 4 k-points): 13 s on 4 vCPUs (Intel Xeon).", "Our DFT code, r²SCAN DFPT Γ-point phonons, permittivity and Born charges with their ground state (18 atoms, 75 k-points, further k-points of its own for the field's response): 55 s on 16 vCPUs (Intel Xeon).", "pydefect, finite-size charge corrections, 45 runs: 2 to 3 s each on 4 vCPUs, summing to 96 s.", "Its runs, timed or not, include those on the perfect crystal, and any on an element, but not those behind its hull of competing phases."]}}